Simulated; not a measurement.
{"formula": "La2Pt5Zn5", "space_group": "Pmmm", "property": "optical response and colour of a metal", "method": {"name": "r²SCAN", "program": "dft", "known_error": "In our tests on 21 metals, its reflectance near 633 nm missed the measured one by 4 percentage points in the median, but by 19 to 28 in copper, TiN and AuAl₂, and in an earlier test by 38 in VN."}, "notes": ["The spectrum is that of independent particles, without local fields or spin–orbit coupling. The free electrons' damping isn't calculated, but taken as 0.1 eV. The transitions between bands are smeared by 0.1 eV, and their lifetimes, which would smooth peaks and dips, are left out.", "A reflectance is a flat surface's at normal incidence, and the colour is that of its mirror reflection in daylight. They and ε are means over polarisations. The film is free-standing and has that mean ε, and the sunlight is AM1.5G. The sphere is far smaller than the wavelength, and a value for a range is a mean over photon energy.", "r²SCAN misplaces the f levels of La, so the transitions from or to them are unreliable.", "The lowest plasmon is taken as the first energy at which ε₁ rises through zero with an ε₂ under 2, or under 5 if that zero is sharp. The strongest peak of energy loss can lie far higher. Over 8 eV ε₁ often grazes zero, so the plasmon can be many eV wide, and another zero could have counted. Its energy hasn't been tested against measurement."], "values": {"unscreened_plasma_energy_of_free_electrons_eV": 4.69, "least_unscreened_plasma_energy_over_polarisations_eV": 3.55, "polarisation_of_plasmon_and_onset": "along a", "lowest_plasmon_eV": 11.87, "interband_onset_eV": null, "reflectance_percent": {"450 nm": 45, "550 nm": 57, "633 nm": 62, "650 nm": 63}, "permittivity_at_633_nm": {"ε1": -7.3, "ε2": 13}, "interband_ε2": {"0.5 eV": 105, "0.75 eV": 58, "1 eV": 31, "1.25 eV": 19, "1.5 eV": 15, "2 eV": 12, "3 eV": 9.0, "5 eV": 7.1}, "plasmonic_quality_−ε1/ε2_at_633_nm": 0.58, "colour_CIELAB": {"L*": 80, "a*": 0, "b*": 12, "C*": 12}, "sunlight_absorbed_by_an_opaque_piece_percent": 35, "daylight_through_a_10_nm_film_percent": 37, "width_of_hyperbolic_range_eV": 0.0, "absorption_of_a_small_sphere_in_water_um2_per_um3": {"400 to 700 nm": 23, "700 to 1350 nm": 5.2}, "mean_interband_ε2_from_800_to_2500_nm": 39}, "structure": {"cell": {"a": 4.275, "b": 5.36, "c": 9.511}, "sites": [["La", "1a", 0, 0, 0], ["La", "1g", 0, 0.5, 0.5], ["Pt", "1d", 0.5, 0, 0.5], ["Pt", "2q", 0, 0, 0.3183], ["Pt", "2r", 0, 0.5, 0.168], ["Zn", "1f", 0.5, 0.5, 0], ["Zn", "4v", 0.5, 0.2479, 0.2507]], "relaxed_in": "r²SCAN", "starting_structure": "a calculated one from the Alexandria database"}, "ground_state": {"method": "r²SCAN", "program": "dft", "energy_above_hull_meV_per_atom": 49, "magnetic_order": "none"}, "notes_on_the_results": {"notes": ["The free electrons' plasma energy is 4.69 eV (6.0 along a, 3.6 along b and 4.2 along c). The plasmon is given for light polarised along a, where the crystal conducts best. That polarisation's ε₁ first rises through zero at 7.31 eV, but with an ε₂ of 2.8 that is too damped to count as a plasmon. With such a loss a zero counts only if its width is under a fifth of its energy, and this one's width is 2.07 eV. The lowest zero that is sharp, or has little loss, is the plasmon at 11.87 eV.", "For light polarised along a, the ε₂ of the transitions between bands is already over 1 at 0.3 eV, the lowest energy that is looked at, so no onset is given. A clear window, in which it stays under 1 just above the plasmon, is looked for only where the plasmon lies under 5 eV.", "At 633 nm, by axis, ε is −15 + 9.2i along a, −3.1 + 14i along b and −3.9 + 15i along c. Depending on the polarisation, it reflects 78% along a, 52% along b and 55% along c, a contrast of 26 points.", "The absorption of a small sphere of it in water has no strong, clear peak between 0.5 and 5 eV, but rises to 68 μm² per μm³ by 5 eV. The sphere's plasmon needs ε₁ near −3.5 and a small ε₂.", "From 2.52 eV to 4.38 eV, ε₁ is negative for one polarisation and positive for another, and that is the widest of several such stretches. But to count as hyperbolic it has to be larger in size than ε₂ in both, and no such range is 0.05 eV wide. Within that stretch it comes nearest at 2.94 eV, where ε is −3.2 + 7.5i along a, 3.7 + 8.6i along b and 0.20 + 10i along c."]}, "run_times": {"this_property": ["r²SCAN single point with independent-particle optics (12 atoms, 280 k-points, 140-point k-mesh for the optics, 200 bands, k·p interpolation between the k-points): 2.8 min on 4 vCPUs (AMD EPYC)."]}}